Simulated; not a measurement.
{"formula": "Co2TaAl", "space_group": "P4/mmm", "property": "relaxed structure and formation energy", "method": {"name": "r²SCAN", "program": "dft", "known_error": "On magnetic metals in our tests, it missed measured formation enthalpies by 0.08 eV per atom and volumes by 2% on average. Its competing phases and elements may have used any of our builds. Put on one zero, their energies agreed within 0.13 meV per atom in nine of ten, but about one magnetic run in fifty ended in another state."}, "notes": ["A learned potential took the relaxation's first steps, and DFT finished it. No distortion of lower symmetry was looked for, except any that an order of spins or orbitals brings, so the crystal may be unstable against one.", "The values with spin–orbit coupling rest on a further run, with no atom moved and the spins started along c. All the others leave it out.", "The hull is built from a list of measured and predicted phases of these elements, in the same method. Most of those were relaxed by a learned potential and then loosely by DFT, which in a few left the potential's cell as it was.", "In our tests the cohesive energies of 22 transition metals missed by 0.4 eV per atom on average, and a compound carries its elements' errors in proportion.", "The states at the Fermi level are averaged over about 0.1 eV.", "r²SCAN puts the magnetic metals Cr, Fe and Co too low in energy beside many of their compounds, so one that has been made can seem unstable, most of all where that element is among its competing phases. In our tests, the formation energies of CoSb, Co₂P, Zr₂Co, HfCo₂, FeGe, FeSi and Cr₃Si lay about 0.1 to 0.2 eV per atom above measured ones, but those of Pt's alloys with Cr or Fe (CrPt₃, FePt, FePt₃ and Fe₃Pt) lay about as far below.", "r²SCAN can give a metal moments that are too large, or that the real one lacks, and can choose the wrong order."], "structure": {"cell": {"a": 2.989, "c": 5.908}, "sites": [["Co", "2g", 0, 0, 0.254], ["Ta", "1c", 0.5, 0.5, 0], ["Al", "1d", 0.5, 0.5, 0.5]], "relaxed_in": "r²SCAN", "before_relaxation": {"source": "a calculated one from the Open Quantum Materials Database", "space_group": "P4/mmm", "cell": {"a": 2.804, "c": 6.524}, "sites": [["Co", "2g", 0, 0, 0.2729], ["Ta", "1c", 0.5, 0.5, 0], ["Al", "1d", 0.5, 0.5, 0.5]]}}, "values": {"formation_energy_eV_per_atom": -0.367, "energy_above_hull_meV_per_atom": 133, "cohesive_energy_eV_per_atom": 5.62, "band_gap_eV": 0.0, "states_at_fermi_level_per_eV_per_atom": 0.36, "unenhanced_sommerfeld_coefficient_mJ_per_K2_per_mol_of_atoms": 0.85, "density_g_per_cm3": 10.25, "volume_Å3_per_atom": 13.19, "magnetic_order": "ferromagnetic", "kind_of_order_is_decided_in_this_method": true, "net_moment_μB_per_formula_unit": 2.13, "formation_energy_with_spin_orbit_eV_per_atom": -0.37, "band_gap_with_spin_orbit_eV": 0.0, "states_at_fermi_level_with_spin_orbit_per_eV_per_atom": 0.37, "dimensions_of_bonding": 3, "is_polar": false, "nearest_neighbours_Å": {"Co–Al": 2.56, "Co–Ta": 2.59}, "neighbours": {"Co": "4 Al at 2.56 Å, 4 Ta at 2.59 Å and 6 Co (1 at 2.91, 4 at 2.99 and 1 at 3.00 Å)", "Ta": "8 Co at 2.59 Å, 2 Al at 2.95 Å and 4 Ta at 2.99 Å", "Al": "8 Co at 2.56 Å, 2 Ta at 2.95 Å and 4 Al at 2.99 Å"}, "lowest_mixture_of_other_formulas": [{"formula": "TaCo4Al3", "space_group": "I4/mmm", "share_of_atoms": 0.667, "formation_energy_eV_per_atom": -0.493, "structure_is_from": "Alexandria"}, {"formula": "TaCo", "space_group": "Pm-3m", "share_of_atoms": 0.333, "formation_energy_eV_per_atom": -0.207, "structure_is_from": "the Materials Project"}], "energy_above_that_mixture_meV_per_atom": 31}, "measured": ["Measured on TaAlCo2 (Fm-3m): saturation moment per atom 0.375 μB.", "Measured on Co2TaAl (phase not stated): saturation moment per atom 0.375 μB (at 4.2 or 5 K)."], "notes_on_the_results": {"notes": ["The formation energy is relative to ferromagnetic fcc Co (lower in r²SCAN than its usual form), bcc Ta and fcc Al.", "The crystal lies 133 meV per atom above another structure of this formula, one from the Materials Project in space group Fm-3m. That structure has a formation energy of −0.500 eV per atom and 13.0 Å³ per atom, and is listed with 4 atoms in its primitive cell. On its own mesh of k-points, that structure's gap is zero in r²SCAN. The Materials Project or the COD lists a sample in that space group."]}, "run_times": {"relaxation_and_ground_state": ["The learned potential PET-OMat, first guess at the structure, which DFT may not use (4 atoms): 10 s on 4 vCPUs (AMD EPYC).", "r²SCAN single point, 20 runs: from 5 s (4 atoms, 192 k-points, spin-polarised) to 22 s (8 atoms, 288 k-points, spin-polarised, light settings) on 4 vCPUs (Intel Xeon), summing to 4.2 min.", "r²SCAN single point, 2 runs (8 atoms, spin-polarised): 14 s (792 k-points) and 18 s (2,048 k-points) on 16 vCPUs.", "r²SCAN relaxation, 3 runs (4 atoms, spin-polarised): from 19 s (810 k-points, 4 steps) to 48 s (726 k-points, 10 steps) on 4 vCPUs (Intel Xeon), summing to 94 s.", "r²SCAN relaxation, 6 runs (spin-polarised): from 9 s (8 atoms, 350 k-points, 6 steps) to 29 s (8 atoms, 400 k-points, 9 steps) on 16 vCPUs, summing to 1.9 min.", "r²SCAN single point with band energies (4 atoms, 4,096 k-points, bands at 364 k-points, spin-polarised): 21 s on 16 vCPUs (Intel Xeon).", "r²SCAN single point with density of states (4 atoms, 2,744 k-points, spin-polarised): 31 s on 4 vCPUs (Intel Xeon).", "r²SCAN+SOC single point with density of states (4 atoms, 2,744 k-points): 24 s on 16 vCPUs (Intel Xeon).", "Together these used 77 vCPU-minutes."]}}